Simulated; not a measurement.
{"formula": "RuAu3Zn6", "space_group": "P2_1/m", "property": "Bader charges", "method": {"name": "r²SCAN, with Bader's analysis of the density", "program": "our DFT code", "known_error": "In our tests on over 100 crystals, our DFT code's and VASP's mean charges of an element differed by 0.01 e in the median, and by about 0.3 e at most, in perchlorates, where our DFT code's match a calculation with all the electrons."}, "notes": ["Sites are numbered by element in the order of the structure's list, and are given only where an element's atoms differ by 0.05 e or more.", "A Bader charge is not an oxidation state: in a salt it's usually smaller, and in an alloy it also counts how the atoms share the space.", "Our own script averages the atoms' charges, and gives any maximum of the density on a bond between two like atoms of a non-metal or metalloid to those atoms.", "Electrons between the atoms, as in an electride, count as an atom's unless the density has a maximum there.", "The values leave out spin–orbit coupling."], "values": {"mean_charges_e": {"Ru": -0.45, "Au": -0.67, "Zn": 0.41}, "charges_of_unlike_sites_e": {"Au1": -0.69, "Au2": -0.72, "Au3": -0.6, "Zn1": 0.51, "Zn2": 0.4, "Zn3": 0.43, "Zn4": 0.26, "Zn5": 0.43, "Zn6": 0.42}, "mean_basin_volumes_Å3": {"Ru": 17.2, "Au": 19.8, "Zn": 12.0}}, "structure": {"cell": {"a": 7.4, "b": 4.387, "c": 9.775, "beta": 110.4}, "sites": [["Ru", "2e", 0.1847, 0.25, 0.1214], ["Au", "2e", 0.3861, 0.25, 0.9141], ["Au", "2e", 0.7686, 0.25, 0.5239], ["Au", "2e", 0.9823, 0.25, 0.3249], ["Zn", "2e", 0.1979, 0.25, 0.6263], ["Zn", "2e", 0.3846, 0.25, 0.4102], ["Zn", "2e", 0.5691, 0.25, 0.2246], ["Zn", "2e", 0.6211, 0.25, 0.7495], ["Zn", "2e", 0.8051, 0.25, 0.0314], ["Zn", "2e", 0.9953, 0.25, 0.8359]], "relaxed_in": "r²SCAN", "starting_structure": "a calculated one from the Alexandria database"}, "ground_state": {"method": "r²SCAN", "program": "our DFT code", "energy_above_hull_meV_per_atom": 37, "magnetic_order": "none"}, "run_times": {"this_property": ["Our DFT code, r²SCAN single point with Bader charges (20 atoms, 320 k-points): 66 s on 16 vCPUs (Intel Xeon)."]}}